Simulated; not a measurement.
{"formula": "KCu2Cl4", "space_group": "Fddd", "property": "electric field gradients and quadrupole couplings", "method": {"name": "r²SCAN+U+rVV10 (U = 3 eV on Cu)", "program": "dft", "known_error": "In our tests on 74 crystals, none a known magnet or with a U, 83 quadrupole couplings lay typically 10% from the measured ones, but small ones can be far off, and in four salts with nearly degenerate d orbitals Fe's Mössbauer splittings were mostly 1.6 to 3 times too large."}, "notes": ["The gradients are for atoms at rest. Vzz is the tensor's principal value of largest size. A coupling is the size of eQVzz/h, for the isotope's tabulated quadrupole moment Q (Stone, IAEA, INDC(NDS)-0833, 2021).", "The gradients are those of the magnetic state, whose order, uneven filling of the orbitals or slight distortion can give a site a gradient or an asymmetry that the structure's symmetry forbids. Where it makes a site's atoms differ, the largest is given. An NQR line leaves out the hyperfine field of that order, which would split it.", "The remaining notes are on the crystal's structure and ground state.", "r²SCAN+U+rVV10 can choose the wrong magnetic order, or give one to a crystal that really has none."], "caution": "Some of these results are doubtful; see the notes after them.", "structure": {"origin_choice": 2, "cell": {"a": 8.094, "b": 10.684, "c": 15.358}, "sites": [["K", "8a", 0.125, 0.125, 0.125], ["Cu", "16d", 0.5, 0.5, 0.5], ["Cl", "32h", 0.0314, 0.2861, 0.9732]], "relaxed_in": "r²SCAN+U+rVV10 (U = 3 eV on Cu)", "starting_structure": "a calculated one from the Alexandria database"}, "values": {"sites": {"K": {"Vzz_1e21_V_per_m2": -1.99, "asymmetry": 0.59, "isotope": "39K", "quadrupole_coupling_size_MHz": 2.91, "highest_NQR_line_MHz": 1.54}, "Cu": {"Vzz_1e21_V_per_m2": -0.47, "asymmetry": 0.46, "Vzz_axis": "at 35° to its shortest bond (to Cl)", "isotope": "63Cu", "quadrupole_coupling_size_MHz": 2.52, "highest_NQR_line_MHz": 1.3}, "Cl": {"Vzz_1e21_V_per_m2": -8.58, "asymmetry": 0.34, "isotope": "35Cl", "quadrupole_coupling_size_MHz": 17.0, "highest_NQR_line_MHz": 8.65}}}, "ground_state": {"method": "r²SCAN+U+rVV10", "program": "dft", "energy_above_hull_meV_per_atom": 76, "magnetic_order": "ferromagnetic", "kind_of_order_is_decided_in_this_method": false}, "notes_on_the_results": {"notes": ["By Löwdin's projections, Cu's d orbitals hold 9.67 electrons, and dxy + dx²−y² − (dxz + dyz)/2 − dz² is +0.11, with z along the axis of Vzz. These counts move charge from anions to cations, so they compare only between sites with like neighbours, and to about 0.03 electron. A positive imbalance makes Vzz more positive, but uneven p orbitals, which aren't counted, often outweigh it.", "At K and Cl, a coarser mesh of k-points may change the gradient by up to a quarter, or by 0.04 × 10²¹ V/m² where it is small.", "The remaining notes are on the crystal's structure and ground state.", "The magnetic order is undecided, since the lowest states are too close to rank with confidence.", "The electrons with a U may settle in several states, and this is the lowest that a search found in this cell.", "The crystal comes out as a metal with its U, which suits insulators: a U favours moments, and an order of charges or orbitals that would open a gap can be missed."]}, "run_times": {"this_property": ["r²SCAN+U+rVV10 single point with electric field gradients, 2 runs (14 atoms, spin-polarised): 56 s (288 k-points) and 85 s (576 k-points) on 16 vCPUs (Intel Xeon).", "r²SCAN+U+rVV10 single point (14 atoms, 288 k-points, spin-polarised): 69 s on 16 vCPUs (Intel Xeon).", "Together these used 56 vCPU-minutes."]}}